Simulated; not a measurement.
{"formula": "Ca3MnBr2Cl6", "space_group": "C2/m", "property": "refractive index and optical absorption", "method": {"name": "r²SCAN+U+rVV10 by independent particles, moved to HSE06's gap, without excitons, local fields, phonons or spin–orbit coupling", "program": "dft", "known_error": "We have no test on magnets, and in our tests on 54 other crystals with direct gaps over 1.2 eV, it missed the refractive index measured below the gap by 3% on average."}, "notes": ["In a magnet one shift for all transitions is crude, and those within an ion's own shell, which colour many such crystals, are missing.", "The onsets share the error of HSE06's gap. We have no test on such salts of divalent manganese, and in our tests on ten ionic halides without moments, to which it gave 4 to 6 eV, HSE06 was 1.1 to 2.6 eV narrower than the measured band gap.", "The remaining notes are on the crystal's structure and ground state.", "In our tests on five chlorides and bromides, the gap in r²SCAN with a U was up to 1.5 eV too narrow.", "r²SCAN+U+rVV10 can choose the wrong magnetic order, or give one to a crystal that really has none."], "caution": "The crystal's structure or ground state is in some doubt; see the notes after the results.", "structure": {"cell": {"a": 13.657, "b": 7.864, "c": 6.107, "beta": 92.87}, "sites": [["Ca", "2a", 0, 0, 0], ["Ca", "4f", 0.25, 0.25, 0.5], ["Mn", "2d", 0, 0.5, 0.5], ["Br", "4i", 0.1809, 0, 0.7897], ["Cl", "4i", 0.3399, 0, 0.2766], ["Cl", "8j", 0.0738, 0.2603, 0.2653]], "relaxed_in": "r²SCAN+U+rVV10 (U = 1.7 eV on Mn)", "starting_structure": "a calculated one from the Alexandria database"}, "values": {"refractive_index_at_long_wavelengths": 1.73, "electronic_permittivity": 3.0, "refractive_index_at_589_nm": 1.76, "refractive_index_at_589_nm_by_polarisation": {"at 27° from c": 1.74, "along b": 1.76, "at 24° from a": 1.77}, "birefringence_at_long_wavelengths": 0.031, "birefringence_at_589_nm": 0.033, "abbe_number": 41, "onset_of_direct_absorption_at_1_per_μm_eV": 6.06, "onset_above_band_gap_eV": 0.74, "onset_of_direct_absorption_at_10_per_μm_eV": 6.75, "direct_absorption_at_589_nm_per_μm": 0, "efficiency_of_an_ideal_solar_cell_0.5_μm_thick_by_direct_absorption_percent": 0.0}, "ground_state": {"method": "r²SCAN+U+rVV10", "program": "dft", "energy_above_hull_meV_per_atom": 48, "magnetic_order": "ferromagnetic", "kind_of_order_is_decided_in_this_method": false}, "notes_on_the_results": {"notes": ["Every transition is moved up by 0.89 eV, which makes the least direct gap 5.43 eV, as in HSE06. The band gap in HSE06 is 5.32 eV, and without a phonon or the flip of a spin nothing is absorbed between the two.", "The transition across r²SCAN+U+rVV10's least direct gap, at Γ, is forbidden or nearly so: its Kane energy 2|p|²/m is under 0.01 eV. The first transition at that point whose mean Kane energy is 1 eV or more lies 1.34 eV higher.", "Direct absorption that is under 1 per μm, but can still matter in a thick piece, begins at the least direct gap of 5.43 eV.", "Some polarisation reaches 1 per μm at 5.90 eV, and at 6.17 eV all of them do, a spread of 0.27 eV. The first polarisation lies along c and the last along b, 90° apart.", "Up to 12 eV, the mean ε₂, smoothed by 0.1 eV, has a peak of 4.3 at 9.2 eV.", "The remaining notes are on the crystal's structure and ground state.", "The magnetic order is undecided, since the lowest states are too close to rank with confidence."]}, "run_times": {"this_property": ["HSE06 single point with band energies (12 atoms, 18 k-points, bands at 4 k-points, spin-polarised): 47 s on 16 vCPUs (Intel Xeon).", "r²SCAN+U+rVV10 single point with independent-particle optics (12 atoms, 144 k-points, 132 bands, k·p interpolation between the k-points, spin-polarised): 96 s on 16 vCPUs (Intel Xeon).", "r²SCAN+U+rVV10 single point with independent-particle optics (12 atoms, 144 k-points, 1 k-point for the optics, 53 empty bands, spin-polarised): 64 s on 16 vCPUs (Intel Xeon).", "Together these used 55 vCPU-minutes."]}}